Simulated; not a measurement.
{"conductor": "ZrN (rock salt)", "space_group": "Fm-3m (225)", "shape": "a free-standing wire along [110]", "atoms_in_the_bare_cut's_repeat": "Zr12N12", "nominal_diameter_nm_at_r²SCAN's_lattice": 1.07, "series": ["The wires of ZrN (rock salt) along [110]", "Conductors' bare wires of about 1.25 nm in diameter"], "about": "The ballistic conductance counts the channels that are open along the current, with the atoms at rest. It's the most that this perfect periodic structure could pass, with ideal contacts, and isn't a resistivity: a real line conducts far less once it's longer than a mean free path, and roughness can scatter its surface's states most.", "method": "Plane-wave PAW DFT in VASP, in r²SCAN, PBEsol and RPBE, at 450 eV, with the datasets N and Zr_sv, about 11 Å of vacuum and no dipole correction. The structure is r²SCAN's, and in PBEsol and RPBE it's scaled evenly to that method's own bulk volume, without being relaxed again. The self-consistent run, which gives the work function, has a Gaussian smearing of 0.06 eV, and k-points that span 60 Å or more. In its fixed potential we took the bands and their slopes at 60 k-points in r²SCAN, on a mesh that is 3 times as fine near the Fermi level. Our own script then continued each level linearly across its cell of that mesh, found the chemical potential at 300 K, and averaged the number of open channels over the electrons' energies. The bulk's values are calculated likewise, along the same direction. The nominal diameter and cross-section are those of a cylinder that holds the conductor's atoms at the bulk's mean volume for an atom. The excess energy is at 0 K, over as much of the bulk crystal as its atoms make. 1 fΩ m² is 10⁻¹⁵ Ω m², and one quantum is 77.5 µS.", "structure_found_by": "Of the round cuts of about this diameter through the crystal, we took the one that breaks the fewest bonds for its girth and keeps near the formula, by a count of bonds and not by DFT. It keeps r²SCAN's bulk lattice along its axis, in the shortest repeat. PBEsol relaxed all its atoms, both as cut and from a shaken start with no symmetry. The shaken one ended no lower, to within 8 meV, so r²SCAN then relaxed the other. Longer repeats and other packings weren't searched, so it needn't be the lowest form, and a real wire might reconstruct or break up. r²SCAN's relaxation has 0.1 eV of smearing, and k-points that span 80 Å or more. With those it also tried a start with parallel moments and one with mixed signs. The cell is 0.161 eV lower with moments, so it was relaxed again with them, and the other methods start from those. Each method's final run also started from larger moments, whose state is taken, with no further relaxation, if it's over 3 meV lower. r²SCAN was also searched again with its final run's settings, from parallel and mixed moments, and the lowest settled state is taken if it's over 3 meV lower, in that method alone and with no further relaxation. A gain of under 30 meV must also pass 3 meV on denser k-points. Another magnetic order may be lower still.", "tests": "Our sums gave free electrons' exact conductance within 1% in one, two and three dimensions, but they can miscount at a node or a small gap, usually upwards, unless the mesh there is very fine. Several metals' bulk conductances are within about 1% of those that a second code, our DFT code, gave by another method, and CoSi's and CuAl2's within 3%. A finer mesh moved most tested bulks' by at most about 1%. In six wires, of Cu, Ru, Mo, NiAl, CoSi and NbAs, a cutoff of 600 eV, 5 Å more vacuum or denser k-points in the self-consistent run moved r²SCAN's conductance by at most 1.3%, its excess energy by 0.2% and its work function by 0.09 eV (2%). Two other settings matter more. ", "lab_check": "The conductance hasn't been checked against measurements. The work functions missed our check, on 24 clean faces of ten elements, in films of 1.5 nm or more, against Derry, Kern and Worth's recommended values (as arXiv:1902.07811 quotes them). On average r²SCAN's were 0.28 eV (5.9%) off, PBEsol's 0.20 eV (4.2%) and RPBE's 0.41 eV (8.7%), mostly too low, where our mark was 5%. Their changes between faces were 38 to 43% off, against a mark of 35%, though about 89% had the right sign.", "doubts": ["Some of these results are doubtful; see the notes after them."], "results": {"r²SCAN": {"ballistic_conductance_along": {"[110]": {"in_quanta_of_2e2_over_h": 4.97, "per_area_of_the_cross_section_per_fOhm_m2": 0.432, "the_bulk's_per_fOhm_m2": 1.13, "over_the_bulk's": 0.383, "quanta_with_the_chemical_potential_shifted_by_eV": {"-0.2": 4.03, "-0.1": 4.84, "+0.1": 5.11, "+0.2": 4.82}, "percent_in_the_up_spin": 47, "conductivity_over_the_bulk's_if_all_states_had_one_lifetime": 0.195}}, "density_of_states_at_the_chemical_potential_per_eV_and_atom_of_the_conductor": 0.351, "the_bulk's_density_of_states": 0.323, "work_function_eV": 3.7, "excess_energy_eV_per_atom": 0.684, "excess_energy_per_nominal_surface_J_m2": 2.42, "moments_in_the_atoms'_spheres_muB": {"least": -0.46, "most": 0.49, "sum": 0.15}}, "PBEsol": {"lengths_scaled_by": 0.9931, "ballistic_conductance_along": {"[110]": {"in_quanta_of_2e2_over_h": 5.91, "per_area_of_the_cross_section_per_fOhm_m2": 0.521, "the_bulk's_per_fOhm_m2": 1.14, "over_the_bulk's": 0.455, "quanta_with_the_chemical_potential_shifted_by_eV": {"-0.2": 4.72, "-0.1": 5.79, "+0.1": 4.94, "+0.2": 4.8}, "percent_in_the_up_spin": 50, "conductivity_over_the_bulk's_if_all_states_had_one_lifetime": 0.181}}, "density_of_states_at_the_chemical_potential_per_eV_and_atom_of_the_conductor": 0.439, "the_bulk's_density_of_states": 0.324, "work_function_eV": 3.67, "excess_energy_eV_per_atom": 0.739, "excess_energy_per_nominal_surface_J_m2": 2.66, "moments_in_the_atoms'_spheres_muB": {"least": -0.29, "most": 0.3, "sum": 0.02}, "another_state_of_the_spins": {"from": "the relaxation's own state, so the values above are from larger starting moments", "moments_muB": "none", "check": "With k-points that span 150 Å, starting from larger moments lowered the cell by 14.45 meV at best, perhaps in another state. That is over 3 meV, so the lower state is taken.", "conductance_per_area_per_fOhm_m2": {"[110]": 0.599}}}, "RPBE": {"lengths_scaled_by": 1.0071, "ballistic_conductance_along": {"[110]": {"in_quanta_of_2e2_over_h": 5.38, "per_area_of_the_cross_section_per_fOhm_m2": 0.462, "the_bulk's_per_fOhm_m2": 1.11, "over_the_bulk's": 0.415, "quanta_with_the_chemical_potential_shifted_by_eV": {"-0.2": 5.01, "-0.1": 4.99, "+0.1": 5.27, "+0.2": 5.0}, "percent_in_the_up_spin": 50, "conductivity_over_the_bulk's_if_all_states_had_one_lifetime": 0.184}}, "density_of_states_at_the_chemical_potential_per_eV_and_atom_of_the_conductor": 0.353, "the_bulk's_density_of_states": 0.344, "work_function_eV": 3.53, "excess_energy_eV_per_atom": 0.578, "excess_energy_per_nominal_surface_J_m2": 2.02, "moments_in_the_atoms'_spheres_muB": {"least": -0.38, "most": 0.38, "sum": 0.0}}, "PBEsol+SOC": {"no_result": "It's magnetic in PBEsol, and we added spin–orbit coupling only where there are no moments."}}, "agreement_on_the_conductance_per_area": {"[110]": {"range_across_methods_as_percent_of_their_mean": 19, "it_is": "below the bulk's in every method"}}, "inside_the_wire": {"about": "In r²SCAN. The shares of the conductance along [110] weigh each state by its projections on the atoms' spheres, which favour d orbitals.", "a_bond_joins_atoms_of_the_ideal_cut_within_A": 2.75, "percent_of_the_bulk's_bonds_lost": 21, "mean_change_in_a_bond's_length_percent": -2.0, "widest_distance_across_between_nuclei_A": 9.7, "percent_of_atoms_that_lost_a_bond": 58, "percent_of_the_conductance_on_those": 59}, "structure_in_r²SCAN": {"repeat_A": [[3.2402, 0.0, 0.0]], "currents'_directions": {"[110]": [1.0, 0.0, 0.0]}, "atoms_A": [["Zr", 0.0, 4.359, 8.463], ["N", 0.0, 6.154, 9.733], ["N", 1.62, 5.184, 7.059], ["N", 1.62, 3.313, 9.71], ["Zr", 1.62, 5.188, 11.119], ["Zr", 1.62, 7.136, 8.359], ["N", 0.0, 2.493, 7.146], ["Zr", 0.0, 2.151, 11.196], ["Zr", 0.0, 6.196, 5.47], ["Zr", 1.62, 1.529, 8.515], ["Zr", 1.62, 3.462, 5.78], ["N", 0.0, 4.252, 12.391], ["N", 0.0, 8.027, 7.049], ["Zr", 0.0, 7.911, 10.973], ["N", 1.62, 7.17, 12.387], ["N", 1.62, 8.999, 9.804], ["N", 0.0, 4.237, 4.768], ["N", 0.0, 0.836, 9.585], ["N", 1.62, 1.795, 12.458], ["N", 1.62, 7.266, 4.711], ["Zr", 0.0, 6.251, 13.537], ["Zr", 0.0, 9.769, 8.552], ["Zr", 1.62, 3.414, 13.627], ["Zr", 1.62, 8.91, 5.845]], "their_moments_muB": [0.0, 0.0, -0.01, 0.01, 0.01, -0.01, 0.0, 0.01, -0.01, 0.0, 0.01, 0.0, 0.0, 0.0, -0.01, 0.01, 0.0, 0.0, 0.02, -0.02, 0.48, -0.47, -0.12, 0.13]}, "notes_on_the_results": {"doubts": ["It has moments in r²SCAN, unlike the bulk in these runs. r²SCAN tends to overestimate a metal's moments, so they may be too large or spurious.", "In PBEsol two starts ended in different states of the spins. "]}, "run_times": ["r²SCAN relaxation of a bulk crystal, in VASP, 2 runs (2 atoms): 19 to 39 s each on 16 vCPUs (AMD EPYC, Intel Xeon).", "r²SCAN bands of a bulk crystal, in VASP (2 atoms): 324 s on 16 vCPUs (Intel Xeon).", "PBEsol relaxation of a bulk crystal, in VASP, 2 runs (2 atoms): 15 to 22 s each on 16 vCPUs (AMD EPYC).", "PBEsol bands of a bulk crystal, in VASP (2 atoms): 155 s on 16 vCPUs (AMD EPYC).", "RPBE relaxation of a bulk crystal, in VASP, 2 runs (2 atoms): 8 to 14 s each on 16 vCPUs (AMD EPYC, Intel Xeon).", "RPBE bands of a bulk crystal, in VASP (2 atoms): 183 s on 16 vCPUs (Intel Xeon).", "PBEsol bands with spin–orbit coupling of a bulk crystal, in VASP (2 atoms): 1,030 s on 16 vCPUs (AMD EPYC).", "PBEsol relaxation of a wire, in VASP, 2 runs (24 atoms): 588 to 811 s each on 32 vCPUs (AMD EPYC).", "r²SCAN relaxation of a wire, in VASP, 2 runs (24 atoms): 651 to 1,638 s each on 32 vCPUs (AMD EPYC).", "r²SCAN single point of a wire, in VASP, 5 runs (24 atoms): 402 to 1,644 s each on 32 vCPUs (AMD EPYC, Intel Xeon).", "r²SCAN relaxation of a wire, in VASP, which ended unfinished (24 atoms): 1,912 s on 32 vCPUs (AMD EPYC).", "r²SCAN bands of a wire, in VASP (24 atoms): 2,684 s on 32 vCPUs (Intel Xeon).", "r²SCAN single point of a bulk crystal, in VASP (2 atoms): 168 s on 16 vCPUs (AMD EPYC).", "PBEsol bands of a wire, in VASP, 2 runs (24 atoms): 1,532 to 2,150 s each on 32 vCPUs (AMD EPYC, Intel Xeon).", "PBEsol single point of a wire, in VASP, 4 runs (24 atoms): 275 to 1,319 s each on 32 vCPUs (AMD EPYC, Intel Xeon).", "PBEsol single point of a bulk crystal, in VASP (2 atoms): 66 s on 16 vCPUs (AMD EPYC).", "RPBE bands of a wire, in VASP (24 atoms): 1,859 s on 32 vCPUs (AMD EPYC).", "RPBE single point of a wire, in VASP (24 atoms): 388 s on 32 vCPUs (AMD EPYC).", "RPBE single point of a bulk crystal, in VASP (2 atoms): 112 s on 16 vCPUs (AMD EPYC)."]}